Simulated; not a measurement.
{"formula": "Hf2ZrTaFe8", "space_group": "P3m1", "property": "orbital make-up of the electronic states", "method": {"name": "r²SCAN, with Löwdin's projections of the states", "program": "our DFT code", "known_error": "In our tests on 61 crystals, our DFT code and VASP agreed within 0.05 eV on a centre and 1 point on a share nine times in ten, but another choice of orbitals often changes a share by 10 to 60% of itself, and typically moves a centre by 0.1 eV, or by 0.3 for an early metal's d and 0.7 for a metal's p."}, "notes": ["Our DFT code projects the states on free atoms' orbitals, made orthogonal by Löwdin's method, and our own script averages over energy, so counts and shares are approximate.", "A shell's centre is the mean energy of the middle 80% of its filled states, over all its element's atoms, and its marks are the means around their 10% and 90% points. Its count includes its share of the bonds, so a formally empty shell has one too.", "Energies are from the Fermi level, and states are counted down to −12 eV, or −17 for Hf 5d, Zr 4d and Ta 5d. A shell may have gaps between its marks, so its centre is a mean and needn't be a level. Weight in a distant band can pull a mark far out, and the centre too.", "Densities of states are of both spins, and are converged to about 5%, except beside narrow peaks and in dips. Those at the Fermi level are averaged over about 0.1 eV, so beside a steep edge they take in its tail.", "The rest of the states lies in shells that aren't named, such as most elements' outer s, or in no orbital, as between the atoms. Most metals' empty p shells aren't projected on, so their neighbours' counts and shares take in part of that weight.", "These states are calculated without spin–orbit coupling, which would split Hf 5d and Ta 5d.", "The remaining notes are on the crystal's structure and ground state.", "r²SCAN puts the magnetic metals Cr, Fe and Co too low in energy beside many of their compounds, so one that has been made can seem unstable, most of all where that element is among its competing phases.", "The magnetic orders were compared without spin–orbit coupling, which is strong on Ta, and can change which is lowest.", "r²SCAN can give a metal moments that are too large, or that the real one lacks, and can choose the wrong order."], "structure": {"cell": {"a": 4.963, "c": 8.095}, "sites": [["Hf", "1a", 0, 0, 0], ["Hf", "1b", "1/3", "2/3", 0.1251], ["Zr", "1a", 0, 0, 0.6195], ["Ta", "1b", "1/3", "2/3", 0.4994], ["Fe", "1c", "2/3", "1/3", 0.0601], ["Fe", "1c", "2/3", "1/3", 0.5596], ["Fe", "3d", 0.4987, 0.5013, 0.809], ["Fe", "3d", 0.8343, 0.1657, 0.3116]], "relaxed_in": "r²SCAN", "starting_structure": "a calculated one, made by putting other elements into a structure from the Materials Project or the Crystallography Open Database and relaxing it with the learned potential PET-OMat"}, "values": {"filled_shells": {"Hf 5d": {"electrons_per_atom": 3.2, "centre_eV": -2.42, "lower_mark_eV": -4.7, "upper_mark_eV": -0.8}, "Zr 4d": {"electrons_per_atom": 3.2, "centre_eV": -2.48, "lower_mark_eV": -4.7, "upper_mark_eV": -0.8}, "Ta 5d": {"electrons_per_atom": 4.0, "centre_eV": -2.45, "lower_mark_eV": -4.5, "upper_mark_eV": -0.7}, "Fe 3d": {"electrons_per_atom": 6.7, "centre_eV": -2.6, "lower_mark_eV": -4.4, "upper_mark_eV": -1.0}}, "states_at_the_fermi_level_per_eV_per_atom": 0.58, "mean_states_per_eV_per_atom_in_ranges_from_the_fermi_level": {"−1.5 to 0 eV": 1.1, "−0.3 to 0 eV": 0.56, "0 to 0.3 eV": 0.57, "0 to 1.5 eV": 0.99}, "shares_at_the_fermi_level_percent": {"Fe 3d": 50, "Hf 5d": 14, "Ta 5d": 12, "Zr 4d": 8, "the rest": 16}, "states_at_the_fermi_level_per_eV_per_atom_of_its_element": {"Hf 5d": 0.48, "Zr 4d": 0.54, "Ta 5d": 0.85, "Fe 3d": 0.44}}, "ground_state": {"method": "r²SCAN", "program": "our DFT code", "energy_above_hull_meV_per_atom": 19, "magnetic_order": "ferrimagnetic"}, "notes_on_the_results": {"notes": ["Within 1.5 eV of the Fermi level the density of states, per eV and atom and averaged over about 0.1 eV, is highest (2.21) at −1.20 eV. It stays above half of that from −2.08 to −0.88 eV, which reaches beyond those 1.5 eV. Within 1.5 eV of the Fermi level it is lowest (0.34) at −0.45 eV."]}, "run_times": {"this_property": ["Our DFT code, r²SCAN single point with density of states (12 atoms, 320 k-points, 1,800-point k-mesh for the density of states, spin-polarised): 99 s on 16 vCPUs (AMD EPYC)."]}}